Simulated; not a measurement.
{"formula": "Ba3Pd2Zn3", "space_group": "Cmcm", "property": "electric field gradients and quadrupole couplings", "method": {"name": "r²SCAN", "program": "our DFT code", "known_error": "In our tests on 74 crystals, 83 quadrupole couplings of various elements lay typically 10% from the measured ones, and within 25% four times in five, though small ones can be far off."}, "notes": ["The gradients are for atoms at rest. Vzz is the tensor's principal value of largest size. A coupling is the size of eQVzz/h, for the isotope's tabulated quadrupole moment Q (Stone, IAEA, INDC(NDS)-0833, 2021). A site's number counts its element's sites in the structure's order.", "The gradient at Pd is what is left of large parts that cancel. In our repeats of gradients over 0.3 × 10²¹ V/m² that passed our other checks, our DFT code's and VASP's sizes differed by over a quarter at 3 of 36 sites of Pd and 12 of 55 of Pt."], "caution": "Some of these results are doubtful; see the notes after them.", "values": {"sites": {"Ba1": {"Vzz_1e21_V_per_m2": 4.71, "asymmetry": 0.94, "isotope": "137Ba", "quadrupole_coupling_size_MHz": 26.9, "highest_NQR_line_MHz": 15.3}, "Ba2": {"Vzz_1e21_V_per_m2": 6.64, "asymmetry": 0.43, "isotope": "137Ba", "quadrupole_coupling_size_MHz": 37.9, "highest_NQR_line_MHz": 19.5}, "Pd": {"Vzz_1e21_V_per_m2": 5.65, "asymmetry": 0.99, "isotope": "105Pd", "quadrupole_coupling_size_MHz": 90.1, "highest_NQR_line_MHz": 23.9}, "Zn1": {"Vzz_1e21_V_per_m2": 5.48, "asymmetry": 0.98, "isotope": "67Zn", "quadrupole_coupling_size_MHz": 16.2, "highest_NQR_line_MHz": 4.29}, "Zn2": {"Vzz_1e21_V_per_m2": 3.91, "asymmetry": 0.34, "Vzz_axis": "at 68° to its shortest bond (to Pd)", "isotope": "67Zn", "quadrupole_coupling_size_MHz": 11.5, "highest_NQR_line_MHz": 3.38}}}, "structure": {"cell": {"a": 4.453, "b": 11.946, "c": 16.611}, "sites": [["Ba", "4c", 0, 0.1458, 0.25], ["Ba", "8f", 0, 0.4388, 0.1022], ["Pd", "8f", 0, 0.269, 0.6091], ["Zn", "4c", 0, 0.8427, 0.25], ["Zn", "8f", 0, 0.1764, 0.0357]], "relaxed_in": "r²SCAN", "starting_structure": "a calculated one from the Alexandria database"}, "ground_state": {"method": "r²SCAN", "program": "our DFT code", "energy_above_hull_meV_per_atom": 22, "magnetic_order": "none"}, "notes_on_the_results": {"notes": ["At Ba1, Ba2 and Pd, a coarser mesh of k-points may change the gradient by up to a quarter, or by 0.04 × 10²¹ V/m² where it is small.", "Where the asymmetry is near 1, Vzz's sign and axis say little."]}, "run_times": {"this_property": ["Our DFT code, r²SCAN single point with electric field gradients, 2 runs (16 atoms): 22 s (216 k-points) and 38 s (480 k-points) on 16 vCPUs (AMD EPYC)."]}}